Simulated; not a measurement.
{"formula": "Na2ZnGe2Se6", "space_group": "I4/mcm", "property": "relaxed structure and ground state", "method": {"name": "MS2", "program": "VASP 6.6.1", "in_general": "The crystal is relaxed with density functional theory in VASP, a plane-wave PAW code, using MS2, a meta-GGA functional, with spin. DFT starts from a learned potential's guess (PET-MAD or PET-OMat) where that lies near the starting structure, and from the starting structure too where the guess goes far. A few collinear magnetic orders are tried wherever a moment survives, and the relaxation keeps the starting symmetry unless such an order lowers it. All this is at 0 K, for perfectly ordered crystals, without zero-point energy, spin–orbit coupling, a Hubbard U or long-range dispersion forces. VASP gives the energies, forces and stresses, and our own optimiser moves the atoms and the cell, with the stress corrected for the finite cutoff. In our tests, runs on one structure settled in states up to 0.17 eV per atom apart, and volumes were up to 8% too small."}, "values": {"volume_Å3_per_atom": 26.05, "density_g_per_cm3": 4.23, "formation_energy_eV_per_atom": -0.664, "band_gap_eV": 1.82, "least_direct_gap_eV": 2.01, "magnetic_order": "none"}, "structure": {"cell": {"a": 7.815, "c": 18.767}, "sites": [["Na", "8f", 0, 0, 0.1224], ["Zn", "4b", 0, 0.5, 0.25], ["Ge", "8g", 0, 0.5, 0.0851], ["Se", "8h", 0.1616, 0.6616, 0], ["Se", "16l", 0.1668, 0.6668, 0.3381]], "relaxed_in": "MS2", "starting_structure": "a measured one from the Crystallography Open Database", "before_relaxation": {"space_group": "I4/mcm", "cell": {"a": 7.757, "c": 18.734}, "sites": [["Na", "8f", 0, 0, 0.1171], ["Zn", "4b", 0, 0.5, 0.25], ["Ge", "8g", 0, 0.5, 0.0853], ["Se", "8h", 0.1623, 0.6623, 0], ["Se", "16l", 0.1683, 0.6683, 0.3386]]}}, "measured": ["Measured at an unlisted temperature: a = 7.757 Å and c = 18.734 Å (Zhou et al., Dalton Transactions, 2016; COD 7038847). The relaxed volume is 1.7% larger. In the measured cell, the relaxed fractional coordinates put every atom within 0.10 Å of its measured place."], "notes_on_the_results": {"notes": ["Relaxed Na₂ZnGe₂Se₆: space group I4/mcm, 22 atoms in the primitive cell, 26.05 Å³ per atom, 4.23 g/cm³", "Neighbours: Na has 8 Se (4 at 3.00 and 4 at 3.72 Å). Zn has 4 Se at 2.48 Å [ZnSe₄ tetrahedron, angles 96 to 116°]. Ge has 4 Se (2 at 2.34 and 2 at 2.40 Å) [GeSe₄ tetrahedron, angles 96 to 114°]. Se1 has 2 Ge at 2.40 Å (84° apart) and 4 Na at 3.72 Å. Se2 has 1 Ge at 2.34 Å, 1 Zn at 2.48 Å (Ge–Se–Zn 80°) and 2 Na at 3.00 Å. The shortest Zn–Ge distance is 3.09 Å, Ge–Ge 3.19 Å and Na–Ge 3.97 Å.", "Formation energy: −0.664 eV per atom, from bcc Na (space group Im-3m), hcp Zn (space group P6_3/mmc), Ge (space group Fd-3m) and trigonal Se (space group P3_121).", "Magnetism: no moments survive from a start with parallel spins.", "Band gap (MS2): 1.82 eV, indirect, from a point near k = (0.24, 0.24, 0) to the zone-boundary point k = (0, 0, 1). The least direct gap is 2.01 eV, at the zone-boundary point k = (0, 0, 1). Here k is in the reciprocal axes of the conventional cell."]}, "run_times": {"this_calculation": ["VASP, MS2 single point, 2 runs (22 atoms): 5.7 min (9 k-points, spin-polarised, light settings) and 6.4 min (32 k-points) on 16 vCPUs (AMD EPYC).", "The learned potential PET-OMat, finite-difference Hessian to precondition DFT's relaxation (22 atoms): 9 s on 4 vCPUs (AMD EPYC).", "VASP, MS2 relaxation (22 atoms, 9 k-points, 3 steps): 9.2 min on 16 vCPUs (AMD EPYC).", "VASP, MS2 single point with band energies (22 atoms, 16 k-points, bands at 61 k-points): 24 min on 16 vCPUs (AMD EPYC).", "Together these used 12 vCPU-hours."]}}